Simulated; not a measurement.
{"material": "amorphous SiO₂/largely crystalline HfO₂ with an oxide layer of 50% In and 50% Li, at 3.6×10¹⁴ cations/cm²", "family": "thinner and thicker dipole layers between amorphous silica and largely crystalline hafnia", "design": {"dopant": "Li", "codopant": "In", "share": 50, "cations": 4}, "added_cations_1e14_per_cm2": {"In": 1.81, "Li": 1.81}, "method": "Learned potentials made this structure. NEP89 quenched the two films, and PET-MAD relaxed them, and then, with every mass set to 25 u, melted the middle of the stack at 5000 K, held it at 3200 K for 4.5 ps, cooled it to 1400 K in 9 ps and then to 100 K, and relaxed it. r²SCAN at 500 eV (PAW, Γ point, dipole correction) then relaxed it for up to 12 steps, towards 0.12 eV/Å. Atoms tagged 0 stayed where the potentials put them, and those tagged 2 moved as one body. The undoped stacks' and crystalline oxides' values were calculated beforehand in the DFT code, with the same PAW files. A threshold shift is the vacuum step of a blank, which is the same stack with a layer of HfO₂, less this stack's. The blank's layer has as many cations as this one. What HSE06 adds to the blank is taken from a blank with eight. No cell was tested for whether bonds still join the silica to the hafnia.", "check_against_measurements": "At this dose the method failed its check. With La, Al and Y, mean shifts from the blank were 0.165 V off, where predicting no shift gives 0.166, though the three came out in the measured order. From the stack with no layer, which wasn't the check's zero, they were 0.05 V off. The measured values were interpolated or scaled from other doses, and the other elements and quantities are unchecked at this one. No measured shift was compared for In. No measured shift was compared for Li.", "limits": "There is no silicon channel, gate metal or fixed charge, and the layer was put at the interface by hand. The potentials have no explicit long-range electrostatics. PET-MAD's energies favour large dipoles more than r²SCAN's do, so it probably exaggerates differences between layers. The slab's free faces can set its gap. The melt's height is fixed by an assumed volume for each oxide, which the added thickness mostly repeats.", "note": "This is one small glass. Its step scatters from glass to glass by 0.6 to 1.2 V, depending on the layer, so only the mean of many is a prediction. A state's shares are as the DFT code divides it among the atoms, and another division would give other shares.", "zero_of_the_shifts": "The blank only adds HfO₂ to HfO₂, which should shift nothing, yet its vacuum step lies 0.21 ± 0.05 V from that of the stack with no layer, for an unknown cause. So the zero of these shifts is unsure by about that much, and those from the blank were mostly more negative than the measured ones.", "threshold_shift_of_all_cells_V": {"mean": -0.477, "standard_error": 0.083, "cells": 128, "mean_from_the_stack_with_no_layer": -0.264}, "r2SCAN": {"vacuum_step_hafnia_less_silica_eV": -1.897, "slab_gap_eV": 3.861, "highest_filled_state_shares": {"Si": 0.02, "O": 0.93, "Hf": 0.01, "In": 0.03, "Li": 0.0}, "lowest_empty_state_shares": {"Si": 0.0, "O": 0.39, "Hf": 0.61, "In": 0.0, "Li": 0.0}, "threshold_shift_V": 0.073, "largest_force_left_eV_per_angstrom": 0.323, "dopants": {"In": {"effective_coordination_number": 5.08, "oxygen_bond_angstrom": 2.133, "share_of_its_oxygens_on_Si": 0.45, "share_of_its_oxygens_on_Hf": 0.64}, "Li": {"effective_coordination_number": 2.9, "oxygen_bond_angstrom": 1.992, "share_of_its_oxygens_on_Si": 0.67, "share_of_its_oxygens_on_Hf": 0.33}}, "Si_O_Si_bridges": 44, "oxygens_on_one_Si": 9, "O_O_bonds": 0}, "structure_from_the_learned_potentials": {"cell_angstrom": [10.5, 10.5, 28.0], "elements": "Si O Si O O O O O O Si O O Si O O O Si O O O Si O O O Si O O O O O Si O Si Si Si Si Si Si O O O O O Si Si O O O Si O O Si O Si Si O O Si O Si O O O O Si O O O O O Si O O Hf O O O O O O O O Hf Hf O Hf O O Hf O O O O O O O O O Hf Hf Hf Hf Hf Hf Hf O Hf O O O O O Hf Hf Hf Hf O O O Hf O O O Hf O O O Hf O O O O O Hf Hf O O O O Hf O Hf O O O O In Li In O O Li", "tags": "00101001100001000111111100000101000011100011011011010110011001000110111021122122111211212121211222121211122111121121221122221122221212211212122111111111", "positions_angstrom": [[4.132, 8.754, 6.168], [2.688, 8.373, 5.466], [9.82, 6.078, 14.24], [7.721, 10.191, 6.529], [0.241, 6.463, 12.903], [3.812, 10.216, 6.775], [1.936, 1.716, 6.286], [3.887, 3.482, 10.224], [5.738, 1.157, 12.803], [5.612, 3.394, 6.879], [0.353, 2.418, 8.376], [10.269, 0.332, 6.882], [8.254, 7.881, 8.703], [9.536, 2.628, 10.534], [8.756, 3.938, 8.138], [3.432, 5.638, 8.586], [9.342, 2.672, 8.969], [3.973, 0.928, 10.835], [10.104, 8.415, 11.138], [5.941, 5.382, 10.433], [3.627, 8.012, 11.804], [3.991, 6.936, 12.99], [0.014, 3.589, 12.461], [2.094, 8.518, 12.256], [0.407, 1.832, 6.837], [3.043, 1.366, 8.555], [9.001, 9.326, 8.686], [4.945, 4.82, 6.456], [0.233, 7.231, 5.787], [1.469, 6.338, 10.248], [9.237, 6.753, 6.226], [3.617, 7.725, 10.212], [8.638, 3.799, 6.511], [2.546, 6.866, 9.211], [3.883, 5.871, 7.031], [1.753, 7.31, 6.313], [0.518, 7.999, 12.366], [8.878, 3.932, 12.647], [6.336, 2.926, 10.933], [9.83, 2.774, 6.01], [2.514, 5.866, 6.136], [5.71, 3.415, 8.484], [1.708, 2.356, 10.753], [4.413, 0.388, 12.287], [7.04, 8.724, 6.31], [7.979, 6.633, 16.863], [8.89, 4.772, 14.018], [8.46, 1.379, 8.491], [5.448, 3.872, 10.007], [0.124, 0.844, 12.237], [4.424, 7.41, 7.056], [7.241, 6.111, 11.114], [5.634, 8.903, 5.505], [7.442, 7.949, 13.663], [0.311, 2.258, 11.524], [9.16, 6.843, 7.849], [8.917, 5.226, 5.798], [3.137, 2.046, 10.042], [7.837, 7.228, 10.105], [3.354, 1.25, 6.987], [6.888, 8.104, 7.831], [8.349, 4.966, 11.488], [7.098, 3.296, 6.214], [4.581, 2.198, 6.475], [8.854, 0.055, 7.641], [3.223, 0.671, 13.324], [8.0, 2.591, 12.845], [1.863, 7.658, 7.933], [6.921, 6.967, 12.472], [6.246, 8.085, 14.829], [6.924, 1.786, 11.889], [8.114, 7.74, 5.563], [9.094, 1.515, 22.48], [8.72, 3.224, 18.295], [7.625, 3.549, 16.715], [6.285, 1.513, 22.53], [9.095, 5.018, 22.478], [5.85, 9.615, 17.878], [1.355, 3.264, 20.718], [3.85, 8.514, 22.481], [0.16, 8.969, 13.657], [10.087, 1.84, 17.706], [1.33, 5.196, 17.021], [10.389, 10.262, 22.107], [5.017, 1.837, 18.05], [3.74, 3.236, 18.405], [3.845, 1.52, 22.476], [7.824, 5.06, 18.925], [7.722, 1.515, 21.007], [3.017, 10.488, 16.866], [3.886, 6.763, 20.521], [2.593, 5.107, 18.863], [9.101, 8.516, 22.481], [5.368, 5.318, 15.179], [3.117, 8.45, 18.764], [3.842, 5.018, 22.482], [6.284, 5.013, 22.531], [3.88, 3.271, 20.521], [6.524, 5.153, 16.772], [5.139, 6.764, 22.107], [4.248, 0.051, 18.41], [2.474, 5.016, 21.005], [9.152, 10.446, 18.279], [9.24, 6.56, 18.43], [4.006, 6.603, 18.401], [6.605, 3.265, 20.717], [10.392, 6.764, 22.102], [5.084, 4.777, 18.151], [7.901, 1.454, 18.929], [0.558, 10.008, 17.884], [2.567, 1.538, 18.927], [9.131, 3.263, 20.523], [1.858, 9.999, 14.069], [4.392, 7.012, 14.946], [7.722, 5.015, 21.007], [1.416, 1.296, 17.074], [9.134, 10.263, 20.523], [1.035, 5.015, 22.528], [10.211, 4.689, 18.087], [7.044, 8.516, 16.845], [1.035, 1.514, 22.534], [6.291, 8.516, 22.532], [6.608, 10.264, 20.715], [5.134, 3.265, 22.105], [7.928, 9.424, 13.32], [3.001, 6.409, 16.596], [6.61, 6.766, 20.72], [5.142, 10.263, 22.105], [1.358, 10.265, 20.719], [3.885, 10.261, 20.524], [5.421, 7.15, 17.103], [9.135, 6.766, 20.521], [4.609, 9.276, 12.135], [2.477, 8.516, 21.007], [2.471, 1.515, 21.008], [0.368, 5.715, 15.386], [0.553, 7.078, 17.728], [1.361, 6.766, 20.713], [8.72, 7.256, 14.436], [10.385, 3.263, 22.107], [8.262, 8.485, 18.732], [7.726, 8.515, 21.008], [1.042, 8.513, 22.53], [2.759, 8.519, 15.105], [0.86, 0.648, 15.287], [2.235, 3.279, 16.929], [1.855, 8.579, 17.038], [0.89, 5.244, 11.478], [9.062, 10.041, 11.676], [8.439, 9.906, 16.486], [7.573, 0.642, 10.996], [9.309, 9.983, 14.737]]}, "structure_after_r2SCAN": {"cell_angstrom": [10.5, 10.5, 28.0], "elements": "Si O Si O O O O O O Si O O Si O O O Si O O O Si O O O Si O O O O O Si O Si Si Si Si Si Si O O O O O Si Si O O O Si O O Si O Si Si O O Si O Si O O O O Si O O O O O Si O O Hf O O O O O O O O Hf Hf O Hf O O Hf O O O O O O O O O Hf Hf Hf Hf Hf Hf Hf O Hf O O O O O Hf Hf Hf Hf O O O Hf O O O Hf O O O Hf O O O O O Hf Hf O O O O Hf O Hf O O O O In Li In O O Li", "tags": "00101001100001000111111100000101000011100011011011010110011001000110111021122122111211212121211222121211122111121121221122221122221212211212122111111111", "positions_angstrom": [[4.132, 8.754, 6.168], [2.688, 8.373, 5.466], [9.89, 6.042, 13.992], [7.721, 10.191, 6.529], [0.255, 6.265, 12.589], [3.812, 10.216, 6.775], [1.936, 1.716, 6.286], [3.971, 3.392, 10.302], [5.78, 1.073, 12.727], [5.612, 3.394, 6.879], [0.353, 2.418, 8.376], [10.269, 0.332, 6.882], [8.254, 7.881, 8.703], [9.578, 2.541, 10.532], [8.756, 3.938, 8.138], [3.432, 5.638, 8.586], [9.342, 2.672, 8.969], [3.929, 0.818, 10.833], [10.205, 8.281, 10.644], [5.979, 5.246, 10.488], [3.769, 7.96, 11.679], [4.044, 6.847, 12.84], [0.063, 3.436, 12.475], [2.217, 8.454, 11.986], [0.407, 1.832, 6.837], [3.043, 1.366, 8.555], [9.001, 9.326, 8.686], [4.945, 4.82, 6.456], [0.233, 7.231, 5.787], [1.493, 6.505, 10.438], [9.237, 6.753, 6.226], [3.724, 7.66, 10.083], [8.638, 3.799, 6.511], [2.546, 6.866, 9.211], [3.883, 5.871, 7.031], [1.753, 7.31, 6.313], [0.733, 7.631, 11.698], [8.924, 3.83, 12.564], [6.479, 2.709, 10.798], [9.83, 2.774, 6.01], [2.514, 5.866, 6.136], [5.71, 3.415, 8.484], [1.747, 2.399, 10.734], [4.46, 0.271, 12.26], [7.04, 8.724, 6.31], [7.792, 6.5, 16.706], [8.91, 4.746, 13.88], [8.46, 1.379, 8.491], [5.535, 3.742, 10.04], [0.302, 0.694, 12.164], [4.424, 7.41, 7.056], [7.302, 5.998, 11.078], [5.634, 8.903, 5.505], [7.471, 7.834, 13.621], [0.359, 2.141, 11.496], [9.16, 6.843, 7.849], [8.917, 5.226, 5.798], [3.173, 1.991, 10.057], [7.8, 7.159, 10.069], [3.354, 1.25, 6.987], [6.888, 8.104, 7.831], [8.423, 4.837, 11.362], [7.098, 3.296, 6.214], [4.581, 2.198, 6.475], [8.854, 0.055, 7.641], [3.259, 0.41, 13.315], [8.039, 2.507, 12.812], [1.863, 7.658, 7.933], [7.0, 6.804, 12.459], [6.217, 7.922, 14.731], [7.04, 1.616, 11.845], [8.114, 7.74, 5.563], [8.876, 1.388, 22.315], [8.528, 3.087, 18.102], [7.409, 3.411, 16.553], [6.067, 1.386, 22.365], [8.877, 4.89, 22.313], [5.618, 9.479, 17.746], [1.137, 3.137, 20.554], [3.632, 8.386, 22.316], [0.15, 8.691, 13.056], [9.886, 1.7, 17.485], [1.168, 5.067, 16.837], [10.171, 10.135, 21.942], [4.798, 1.703, 17.942], [3.513, 3.096, 18.232], [3.627, 1.393, 22.311], [7.619, 4.923, 18.759], [7.504, 1.387, 20.842], [2.825, 10.351, 16.688], [3.668, 6.636, 20.356], [2.368, 4.978, 18.697], [8.883, 8.388, 22.316], [5.161, 5.197, 15.067], [2.866, 8.323, 18.6], [3.624, 4.89, 22.317], [6.066, 4.886, 22.366], [3.662, 3.144, 20.356], [6.327, 5.022, 16.652], [4.921, 6.637, 21.942], [4.014, -0.084, 18.252], [2.256, 4.888, 20.84], [8.982, 10.332, 18.132], [9.048, 6.42, 18.254], [3.8, 6.486, 18.241], [6.387, 3.137, 20.552], [10.174, 6.637, 21.938], [4.856, 4.65, 18.003], [7.718, 1.334, 18.772], [0.382, 9.881, 17.741], [2.318, 1.412, 18.749], [8.913, 3.136, 20.358], [1.66, 9.817, 13.713], [4.286, 6.923, 14.821], [7.504, 4.887, 20.842], [1.211, 1.125, 16.838], [8.916, 10.136, 20.358], [0.817, 4.888, 22.363], [10.0, 4.566, 17.843], [6.869, 8.402, 16.752], [0.817, 1.386, 22.369], [6.073, 8.388, 22.368], [6.39, 10.136, 20.55], [4.916, 3.137, 21.94], [7.91, 9.319, 13.27], [2.832, 6.311, 16.458], [6.392, 6.638, 20.555], [4.924, 10.135, 21.94], [1.14, 10.138, 20.554], [3.667, 10.134, 20.359], [5.243, 7.033, 16.973], [8.917, 6.638, 20.356], [4.778, 9.185, 12.011], [2.259, 8.388, 20.842], [2.253, 1.388, 20.843], [0.468, 5.657, 15.111], [0.339, 6.954, 17.523], [1.143, 6.639, 20.548], [8.818, 7.212, 14.354], [10.167, 3.136, 21.942], [8.058, 8.354, 18.589], [7.508, 8.387, 20.843], [0.824, 8.386, 22.365], [2.566, 8.36, 14.868], [0.622, 0.289, 15.105], [2.03, 3.129, 16.729], [1.652, 8.451, 16.794], [1.17, 4.939, 11.503], [9.219, 9.738, 11.664], [8.25, 9.79, 16.366], [7.775, 0.469, 11.043], [9.193, 9.915, 14.695]]}, "run_times": ["melt and quench of 2 cells with the learned potential PET-MAD, 64 runs (152 atoms): 3,425 to 6,943 s each on 4 vCPUs (AMD EPYC, Intel Xeon).", "r²SCAN relaxation, 128 runs (152 atoms): 103 to 882 s each on 16 vCPUs (AMD EPYC, Intel Xeon).", "HSE06 single point, 4 runs (152 atoms): 341 to 690 s each on 16 vCPUs (AMD EPYC, Intel Xeon)."]}